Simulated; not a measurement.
{"formula": "VSi2O6", "space_group": "C2/c", "property": "magnetic ordering temperature, exchange couplings and magnons", "method": {"name": "r²SCAN+U (U = 1 eV on V) fit to collinear orders' energies, with a classical Monte Carlo", "program": "The DFT code and UppASD 6.0.2", "known_error": "On oxides and fluorides with a U it was mostly too low, and came within a quarter of the measured ordering temperature for 7 of 9 in our first test but only 1 of 11 in a second, where it gave 0.1 to 2 times the measured one, and it was far too high for a ferromagnetic iodide."}, "notes": ["These values belong to the calculated collinear order, which may well not be the real one, and another order would have others.", "The couplings are from the energies of collinear orders, with the relaxed crystal held. 16 runs were made, in cells of up to 36 atoms. The k-meshes have 24 to 48 points.", "The Curie–Weiss temperature is much rougher than an ordering temperature, and can have the wrong sign where couplings compete.", "A coupling's neighbours are the number of such pairs that an atom of its first site has, on average.", "With the same couplings, quantum spins S would have mean-field and Curie–Weiss temperatures (S + 1)/S times as large as these classical ones.", "With a U the couplings and magnons may still be too strong. Classical spins order too low, which can hide that in the temperature.", "The remaining notes are on the crystal's structure and ground state.", "r²SCAN+U can choose the wrong magnetic order, or give one to a crystal that really has none.", "A U can give moments to a compound with one d electron that really has none, as it does the metal SrVO₃, and VO₂, whose ions really pair."], "caution": "The crystal's structure or ground state is in some doubt; see the notes after the results.", "values": {"curie_temperature_K": 10, "mean_field_temperature_K": 19, "curie_weiss_temperature_K": 19, "model_keeps_the_order": true, "magnon_bandwidth_meV": 17, "spin_wave_stiffness_meV_Å2": 22, "exchange_stiffness_pJ_per_m": 0.09, "mean_spins_with_what_they_induce_μB": {"V": 1.0}, "chief_couplings": [{"pair": "V–V", "distance_Å": 3.18, "neighbours": 2, "J_meV": 1.84}, {"pair": "V–V", "distance_Å": 5.24, "neighbours": 2, "J_meV": 0.19}, {"pair": "V–V", "distance_Å": 5.3, "neighbours": 2, "J_meV": 0.11}, {"pair": "V–V", "distance_Å": 6.42, "neighbours": 4, "J_meV": 0.09}, {"pair": "V–V", "distance_Å": 6.68, "neighbours": 2, "J_meV": 0.03}, {"pair": "V–V", "distance_Å": 7.22, "neighbours": 4, "J_meV": 0.01}, {"pair": "V–V", "distance_Å": 7.4, "neighbours": 2, "J_meV": 0.03}]}, "structure": {"cell": {"a": 9.466, "b": 8.678, "c": 5.3, "beta": 110}, "sites": [["V", "4e", 0, 0.1018, 0.25], ["Si", "8f", 0.1999, 0.415, 0.2479], ["O", "8f", 0.1149, 0.0703, 0.6359], ["O", "8f", 0.1366, 0.2407, 0.2214], ["O", "8f", 0.1406, 0.4929, 0.9556]], "relaxed_in": "r²SCAN+U (U = 1 eV on V)", "starting_structure": "a calculated one from the Alexandria database"}, "ground_state": {"method": "r²SCAN+U", "program": "dft", "energy_above_hull_meV_per_atom": 64, "magnetic_order": "ferromagnetic", "kind_of_order_is_decided_in_this_method": false}, "notes_on_the_results": {"notes": ["They are fitted to E = −Σ J e·e over pairs of unit vectors, so a positive J favours parallel spins. There are 7 couplings, out to 7.4 Å, which take in those of longer bonds. The fit misses the energies by 0.01 meV per spin, where those energies span 4.2 meV per spin.", "All of one atom's couplings add up to: V +4.81 meV.", "In the model this order is stable against every small turn, so no spiral, canting or other order lies lower.", "The magnons are from linear spin-wave theory without anisotropy. Their stiffness is the geometric mean of three principal values that run from 16 to 35 meV Å².", "The remaining notes are on the crystal's structure and ground state.", "The magnetic order is undecided, since the lowest states are too close to rank with confidence.", "The gap depends on the order: in r²SCAN+U and on the same k-points, another state, with opposed spins and no net moment, has a gap that is 0.06 eV wider."]}, "run_times": {"this_property": ["r²SCAN+U single point, 2 runs (18 atoms, 48 k-points, spin-polarised): 16 to 24 s each on 4 vCPUs (AMD EPYC).", "r²SCAN+U single point, 14 runs (36 atoms, spin-polarised): from 9 s (36 k-points) to 23 s (30 k-points) on 16 vCPUs (AMD EPYC), summing to 3.0 min.", "UppASD, classical Heisenberg Monte Carlo temperature scan with the model's ground state and spin waves (2 spins and 18 couplings per cell, supercells of some thousands of spins): 21 s on 16 vCPUs (AMD EPYC).", "Together these used 57 vCPU-minutes."]}}